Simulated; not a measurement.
{"material": "amorphous Ti₀.₆Si₀.₄O₂ on Si", "family": "amorphous insulators on silicon, germanium and other cubic channels", "design": {"channel": "Si", "host": "Ti", "guest": "Si", "share": 0.4, "nitrogen": 0}, "what": "one periodic stack of amorphous Ti₀.₆Si₀.₄O₂ and Si(001), with two interfaces", "formula": "Ti24O96Si104", "method": "A stack is periodic, with two abrupt interfaces on Si(001), and has no native oxide, interlayer, hydrogen or fixed charge. The insulator has just enough extra anions to take the electrons of the faces' cut bonds. The insulator was melted and quenched between the faces by the learned potential PET-MAD, with every mass set to 25 u, under restraints that keep the channel whole, its back bonds free of anions, the anions apart and the film unpolarised. Then r²SCAN relaxed it for up to about eight steps at one k-point, with the channel's inner planes held, and lined up the two sides by the potentials at their atoms. The insulator's edges are medians over 6 cells of the glass alone, which PET-MAD quenched and r²SCAN relaxed. They are from PBE0 with 1/ε∞ of exact exchange, in one snapshot of PET-MAD's zero-point and 300 K vibrations. The channel's edges are HSE06's at r²SCAN's lattice, with the valence edge raised as spin–orbit coupling raises r²SCAN's. The code is our DFT code, but for the channel's lattice and spin–orbit shift and the glass's ε∞, which are VASP's.", "check_against_measurements": {"summary": "This method failed its check, against internal photoemission from one group on 12 channels and photoemission from seven groups on silicon. Between channels, a change in the insulator's conduction edge over the channel's valence edge was 0.68 eV off (root mean square), where 0.5 was allowed and predicting no change gives 0.70. A change of insulator was 0.69 eV off for electrons, against 0.64, and 0.87 for holes, against 0.92. Without silica, both were about twice as far off as predicting no change. Against internal photoemission, the conduction edges of insulators other than silica lay 0.5 eV too low on silicon, on average, and 0.5 eV too high on germanium. Barriers for holes were 0.7 eV too high on average, and Al₂O₃'s and HfO₂'s on silicon 0.9 to 2.3 eV too high. Nine of the alloy channels weren't compared, SiGe among them. The channel's gap, which the barrier for electrons subtracts, is unchecked, as are the density, the permittivity and the bonds.", "properties": {}}, "caveats": ["The potential feels no long-range field, and it sets where the ions near the interface end up, and so the interface's dipole. Melting eight pairs again in r²SCAN moved their mean barriers by up to 0.7 eV, and the standard errors leave that out.", "A stack has a gap if r²SCAN gives it over 0.3 eV at its one k-point. The others are averaged in, and the mean is unsound if they are the majority.", "By our own rule, a cell is partly crystallised if its cations' strongest Bragg peak is over half a perfect crystal's. Glassy ones have 0.15 to 0.4 of it, and some lie between.", "The hybrid's gaps of these glasses can miss those of real films by about 2 eV either way. Silica's is 9.9 eV against a measured 8.9 (Afanas'ev and Stesmans, 2000)."], "against_photoemission": "This very pair wasn't compared. In the check's TiO₂ on Si, the barrier for holes is 1.13 eV above one group's measured value. This design may miss by another amount.", "this_stack": {"electron_barrier_ev": 0.901, "hole_barrier_ev": 4.1, "r2scan_gap_at_one_k_point_ev": 0.856}, "mean_of_all_stacks": {"electron_barrier_ev": 0.97, "hole_barrier_ev": 4.032, "percent_with_a_gap": 70.0}, "partly_crystallised": false, "strongest_bragg_peak_of_the_cations": 0.259, "mean_atom_of_the_channel_faces": {"bonds_to_insulator_anions": 2.062, "bonds_to_insulator_cations": 0.125, "bonds_along_the_face": 0.0, "share_with_under_four_bonds": 0.0}, "largest_force_left_ev_angstrom": 0.112, "quench_ps": 13.8, "structure_from_learned_potential": {"lattice_angstrom": [[10.88, 0.0, 0.0], [0.0, 10.88, 0.0], [0.0, 0.0, 32.759]], "sites_fractional": [["Si", 0.0164, 0.007, 0.4127], ["Si", 0.2266, 0.2106, 0.4166], ["Si", 0.0062, 0.5025, 0.406], ["Si", 0.2254, 0.7246, 0.4077], ["Si", 0.5261, 0.0262, 0.4223], ["Si", 0.7332, 0.233, 0.4152], ["Si", 0.5175, 0.5122, 0.4142], ["Si", 0.735, 0.7112, 0.4155], ["Si", 0.1259, 0.3566, 0.3735], ["Si", 0.3791, 0.1179, 0.3763], ["Si", 0.1212, 0.8719, 0.3699], ["Si", 0.3775, 0.6188, 0.3723], ["Si", 0.6207, 0.3677, 0.3734], ["Si", 0.8737, 0.122, 0.3744], ["Si", 0.6286, 0.8741, 0.3803], ["Si", 0.8667, 0.6163, 0.3687], ["Si", 0.9952, 0.2452, 0.3315], ["Si", 0.2531, 0.9988, 0.3323], ["Si", 0.995, 0.7463, 0.3303], ["Si", 0.2476, 0.4931, 0.3325], ["Si", 0.4947, 0.2458, 0.3325], ["Si", 0.7481, 0.9953, 0.334], ["Si", 0.5023, 0.7538, 0.3342], ["Si", 0.7419, 0.4909, 0.3303], ["Si", 0.125, 0.125, 0.2906], ["Si", 0.375, 0.375, 0.2906], ["Si", 0.125, 0.625, 0.2906], ["Si", 0.375, 0.875, 0.2906], ["Si", 0.625, 0.125, 0.2906], ["Si", 0.875, 0.375, 0.2906], ["Si", 0.625, 0.625, 0.2906], ["Si", 0.875, 0.875, 0.2906], ["Si", 0.0, 0.0, 0.2491], ["Si", 0.25, 0.25, 0.2491], ["Si", 0.0, 0.5, 0.2491], ["Si", 0.25, 0.75, 0.2491], ["Si", 0.5, 0.0, 0.2491], ["Si", 0.75, 0.25, 0.2491], ["Si", 0.5, 0.5, 0.2491], ["Si", 0.75, 0.75, 0.2491], ["Si", 0.125, 0.375, 0.2076], ["Si", 0.375, 0.125, 0.2076], ["Si", 0.125, 0.875, 0.2076], ["Si", 0.375, 0.625, 0.2076], ["Si", 0.625, 0.375, 0.2076], ["Si", 0.875, 0.125, 0.2076], ["Si", 0.625, 0.875, 0.2076], ["Si", 0.875, 0.625, 0.2076], ["Si", 0.0, 0.25, 0.1661], ["Si", 0.25, 0.0, 0.1661], ["Si", 0.0, 0.75, 0.1661], ["Si", 0.25, 0.5, 0.1661], ["Si", 0.5, 0.25, 0.1661], ["Si", 0.75, 0.0, 0.1661], ["Si", 0.5, 0.75, 0.1661], ["Si", 0.75, 0.5, 0.1661], ["Si", 0.125, 0.125, 0.1245], ["Si", 0.375, 0.375, 0.1245], ["Si", 0.125, 0.625, 0.1245], ["Si", 0.375, 0.875, 0.1245], ["Si", 0.625, 0.125, 0.1245], ["Si", 0.875, 0.375, 0.1245], ["Si", 0.625, 0.625, 0.1245], ["Si", 0.875, 0.875, 0.1245], ["Si", 0.9983, 0.003, 0.0851], ["Si", 0.2552, 0.2476, 0.0848], ["Si", 0.9954, 0.5056, 0.0827], ["Si", 0.2497, 0.7507, 0.0809], ["Si", 0.5015, 0.9962, 0.0812], ["Si", 0.7486, 0.2526, 0.0822], ["Si", 0.5018, 0.5011, 0.0816], ["Si", 0.7441, 0.7507, 0.0828], ["Si", 0.1341, 0.3809, 0.0468], ["Si", 0.3727, 0.1205, 0.0411], ["Si", 0.1136, 0.8768, 0.0426], ["Si", 0.3805, 0.6292, 0.0382], ["Si", 0.6314, 0.3802, 0.0389], ["Si", 0.8823, 0.1319, 0.0427], ["Si", 0.6224, 0.8705, 0.0372], ["Si", 0.8605, 0.6236, 0.0411], ["Si", 0.0242, 0.255, 0.004], ["Si", 0.2076, 0.0325, 0.0043], ["Si", 0.9737, 0.7643, 0.0009], ["Si", 0.2783, 0.4724, 0.003], ["Si", 0.4845, 0.2607, 0.0013], ["Si", 0.7827, 0.9785, 0.0048], ["Si", 0.5119, 0.7322, 0.99], ["Si", 0.7256, 0.527, 0.9854], ["O", 0.1157, 0.1438, 0.9877], ["O", 0.9917, 0.3585, 0.9694], ["O", 0.6797, 0.168, 0.5761], ["O", 0.2594, 0.388, 0.8915], ["O", 0.5661, 0.9869, 0.8014], ["O", 0.0102, 0.6988, 0.5047], ["O", 0.6476, 0.1034, 0.7346], ["Si", 0.5378, 0.6954, 0.5447], ["O", 0.348, 0.663, 0.7232], ["O", 0.8196, 0.6482, 0.6144], ["O", 0.0145, 0.5009, 0.8159], ["Ti", 0.1214, 0.9932, 0.7206], ["Si", 0.4424, 0.9515, 0.5142], ["O", 0.5502, 0.8054, 0.73], ["O", 0.1907, 0.1446, 0.715], ["O", 0.954, 0.9387, 0.4516], ["Si", 0.6045, 0.1188, 0.7815], ["O", 0.9823, 0.4979, 0.4557], ["O", 0.7176, 0.0692, 0.9715], ["Ti", 0.6653, 0.1009, 0.6784], ["O", 0.1138, 0.6146, 0.4115], ["Ti", 0.5072, 0.6443, 0.7096], ["Ti", 0.0481, 0.945, 0.617], ["O", 0.0244, 0.5498, 0.591], ["O", 0.7163, 0.181, 0.8089], ["O", 0.2151, 0.4956, 0.4917], ["Ti", 0.5121, 0.8274, 0.8133], ["O", 0.2303, 0.7353, 0.4575], ["Si", 0.9962, 0.4054, 0.8526], ["Ti", 0.4985, 0.3833, 0.6529], ["O", 0.7879, 0.8272, 0.7447], ["O", 0.6788, 0.6972, 0.682], ["O", 0.2829, 0.3343, 0.7652], ["O", 0.0626, 0.9401, 0.5306], ["O", 0.4952, 0.2213, 0.7818], ["O", 0.823, 0.8086, 0.5322], ["Ti", 0.9986, 0.5188, 0.9476], ["Ti", 0.8651, 0.9705, 0.883], ["Si", 0.9666, 0.652, 0.6219], ["Ti", 0.9205, 0.3309, 0.4915], ["Si", 0.9607, 0.4378, 0.5677], ["O", 0.6817, 0.4126, 0.9528], ["O", 0.7088, 0.9378, 0.6783], ["O", 0.015, 0.486, 0.894], ["O", 0.6207, 0.6176, 0.4226], ["Si", 0.685, 0.826, 0.7094], ["O", 0.3452, 0.3422, 0.5312], ["Ti", 0.7729, 0.3451, 0.6522], ["Ti", 0.5234, 0.1497, 0.591], ["O", 0.3284, 0.2306, 0.8368], ["Si", 0.2207, 0.2616, 0.8689], ["O", 0.999, 0.9847, 0.7578], ["O", 0.8682, 0.4273, 0.6867], ["O", 0.1054, 0.4083, 0.7004], ["O", 0.67, 0.4525, 0.6235], ["O", 0.4664, 0.4666, 0.4578], ["Ti", 0.8438, 0.1766, 0.5812], ["Ti", 0.6603, 0.6218, 0.6304], ["Si", 0.0341, 0.612, 0.7845], ["O", 0.1976, 0.982, 0.5931], ["O", 0.8415, 0.5575, 0.9537], ["O", 0.6509, 0.6255, 0.5212], ["O", 0.3618, 0.3415, 0.6813], ["O", 0.0938, 0.2948, 0.8465], ["O", 0.2969, 0.9215, 0.5189], ["Ti", 0.9533, 0.8603, 0.5017], ["O", 0.279, 0.8738, 0.89], ["Ti", 0.571, 0.5248, 0.7975], ["O", 0.052, 0.268, 0.4703], ["O", 0.8777, 0.8751, 0.984], ["O", 0.6446, 0.2635, 0.8802], ["Ti", 0.1927, 0.2873, 0.5084], ["O", 0.6849, 0.4235, 0.8183], ["Si", 0.9915, 0.503, 0.6998], ["O", 0.2435, 0.9639, 0.9622], ["O", 0.807, 0.7137, 0.4591], ["Ti", 0.3792, 0.4783, 0.5056], ["Ti", 0.8982, 0.876, 0.7824], ["Si", 0.3834, 0.7717, 0.9009], ["O", 0.4992, 0.5606, 0.6593], ["O", 0.4344, 0.4417, 0.8146], ["O", 0.4889, 0.8026, 0.8679], ["O", 0.3633, 0.7922, 0.7929], ["O", 0.2821, 0.2615, 0.4586], ["O", 0.4199, 0.6075, 0.5379], ["Ti", 0.1768, 0.9827, 0.912], ["Ti", 0.5667, 0.3564, 0.9218], ["O", 0.0088, 0.6142, 0.6673], ["O", 0.8893, 0.3438, 0.5996], ["O", 0.5644, 0.5246, 0.7425], ["O", 0.4691, 0.3027, 0.6054], ["O", 0.2289, 0.5122, 0.9565], ["O", 0.8675, 0.3326, 0.8526], ["Si", 0.1948, 0.9975, 0.5441], ["O", 0.7981, 0.1759, 0.649], ["O", 0.6978, 0.9559, 0.8997], ["O", 0.212, 0.86, 0.7347], ["O", 0.0428, 0.6799, 0.9667], ["O", 0.5746, 0.7059, 0.5922], ["O", 0.8679, 0.4871, 0.5307], ["O", 0.1352, 0.0922, 0.4236], ["O", 0.7996, 0.3074, 0.4516], ["O", 0.02, 0.7837, 0.6094], ["O", 0.5195, 0.8284, 0.5241], ["Si", 0.3125, 0.5066, 0.9142], ["O", 0.6003, 0.6853, 0.8077], ["O", 0.6205, 0.6331, 0.9785], ["O", 0.019, 0.9334, 0.9023], ["O", 0.6319, 0.1309, 0.4308], ["O", 0.4682, 0.0603, 0.5463], ["O", 0.3106, 0.641, 0.8935], ["O", 0.9701, 0.7372, 0.8001], ["O", 0.4715, 0.9846, 0.4662], ["Si", 0.273, 0.742, 0.757], ["O", 0.2036, 0.1417, 0.8969], ["Ti", 0.8098, 0.6521, 0.5124], ["Ti", 0.2327, 0.3066, 0.714], ["Si", 0.3864, 0.3075, 0.7992], ["O", 0.968, 0.5682, 0.7429], ["O", 0.1766, 0.6452, 0.7767], ["O", 0.873, 0.211, 0.5281], ["Si", 0.7312, 0.2977, 0.8389], ["O", 0.4429, 0.773, 0.9473], ["O", 0.85, 0.9504, 0.8293], ["O", 0.8424, 0.1276, 0.8997], ["O", 0.9322, 0.0417, 0.5941], ["O", 0.5405, 0.0812, 0.6411], ["O", 0.4586, 0.4798, 0.9188], ["O", 0.1945, 0.1399, 0.5316], ["O", 0.5263, 0.2189, 0.9528], ["Ti", 0.1165, 0.6135, 0.473], ["O", 0.0601, 0.365, 0.5403], ["Ti", 0.6878, 0.1067, 0.9193], ["O", 0.0553, 0.967, 0.671], ["O", 0.3777, 0.3641, 0.991], ["O", 0.6251, 0.2968, 0.6787]]}, "structure_after_r2scan": {"lattice_angstrom": [[10.88, 0.0, 0.0], [0.0, 10.88, 0.0], [0.0, 0.0, 32.759]], "sites_fractional": [["Si", 0.0212, 0.0127, 0.4133], ["Si", 0.2287, 0.216, 0.4164], ["Si", 0.0083, 0.5101, 0.406], ["Si", 0.2284, 0.7302, 0.4069], ["Si", 0.5299, 0.0326, 0.4213], ["Si", 0.7364, 0.2368, 0.4147], ["Si", 0.5194, 0.5175, 0.4143], ["Si", 0.7345, 0.7152, 0.4145], ["Si", 0.1262, 0.3609, 0.3741], ["Si", 0.3811, 0.1227, 0.3764], ["Si", 0.1226, 0.8768, 0.37], ["Si", 0.3793, 0.6219, 0.3723], ["Si", 0.6221, 0.3717, 0.374], ["Si", 0.8765, 0.1246, 0.3749], ["Si", 0.6297, 0.8784, 0.3803], ["Si", 0.8668, 0.6204, 0.3685], ["Si", 0.9974, 0.2473, 0.3315], ["Si", 0.2555, 0.002, 0.3321], ["Si", 0.9975, 0.7486, 0.3304], ["Si", 0.2486, 0.4952, 0.3325], ["Si", 0.4974, 0.2486, 0.3323], ["Si", 0.7504, 0.9977, 0.3338], ["Si", 0.5045, 0.7556, 0.3338], ["Si", 0.7433, 0.4927, 0.3302], ["Si", 0.125, 0.125, 0.2906], ["Si", 0.375, 0.375, 0.2906], ["Si", 0.125, 0.625, 0.2906], ["Si", 0.375, 0.875, 0.2906], ["Si", 0.625, 0.125, 0.2906], ["Si", 0.875, 0.375, 0.2906], ["Si", 0.625, 0.625, 0.2906], ["Si", 0.875, 0.875, 0.2906], ["Si", 0.0, 0.0, 0.2491], ["Si", 0.25, 0.25, 0.2491], ["Si", 0.0, 0.5, 0.2491], ["Si", 0.25, 0.75, 0.2491], ["Si", 0.5, 0.0, 0.2491], ["Si", 0.75, 0.25, 0.2491], ["Si", 0.5, 0.5, 0.2491], ["Si", 0.75, 0.75, 0.2491], ["Si", 0.125, 0.375, 0.2076], ["Si", 0.375, 0.125, 0.2076], ["Si", 0.125, 0.875, 0.2076], ["Si", 0.375, 0.625, 0.2076], ["Si", 0.625, 0.375, 0.2076], ["Si", 0.875, 0.125, 0.2076], ["Si", 0.625, 0.875, 0.2076], ["Si", 0.875, 0.625, 0.2076], ["Si", 0.0, 0.25, 0.1661], ["Si", 0.25, 0.0, 0.1661], ["Si", 0.0, 0.75, 0.1661], ["Si", 0.25, 0.5, 0.1661], ["Si", 0.5, 0.25, 0.1661], ["Si", 0.75, 0.0, 0.1661], ["Si", 0.5, 0.75, 0.1661], ["Si", 0.75, 0.5, 0.1661], ["Si", 0.125, 0.125, 0.1245], ["Si", 0.375, 0.375, 0.1245], ["Si", 0.125, 0.625, 0.1245], ["Si", 0.375, 0.875, 0.1245], ["Si", 0.625, 0.125, 0.1245], ["Si", 0.875, 0.375, 0.1245], ["Si", 0.625, 0.625, 0.1245], ["Si", 0.875, 0.875, 0.1245], ["Si", 0.998, 0.0035, 0.0847], ["Si", 0.2544, 0.2491, 0.085], ["Si", 0.9943, 0.5069, 0.0834], ["Si", 0.249, 0.7524, 0.0816], ["Si", 0.5002, 0.9975, 0.0818], ["Si", 0.7475, 0.2531, 0.0824], ["Si", 0.5015, 0.501, 0.082], ["Si", 0.7439, 0.7518, 0.0834], ["Si", 0.1323, 0.3835, 0.0474], ["Si", 0.3727, 0.122, 0.0415], ["Si", 0.1153, 0.8773, 0.0425], ["Si", 0.379, 0.6311, 0.0394], ["Si", 0.63, 0.38, 0.0391], ["Si", 0.8806, 0.1335, 0.0425], ["Si", 0.6216, 0.8726, 0.0383], ["Si", 0.8601, 0.6244, 0.0419], ["Si", 0.0234, 0.2573, 0.005], ["Si", 0.2078, 0.0359, 0.0054], ["Si", 0.9731, 0.7645, 0.0028], ["Si", 0.2787, 0.4743, 0.0042], ["Si", 0.4836, 0.2627, 0.0022], ["Si", 0.782, 0.9783, 0.0052], ["Si", 0.5136, 0.7331, 0.9928], ["Si", 0.7248, 0.5268, 0.99], ["O", 0.1153, 0.1464, 0.9888], ["O", 0.9885, 0.3593, 0.9701], ["O", 0.6827, 0.1959, 0.5775], ["O", 0.2593, 0.4054, 0.8903], ["O", 0.5641, 0.0039, 0.8013], ["O", 0.0154, 0.7112, 0.5049], ["O", 0.645, 0.1162, 0.7328], ["Si", 0.5448, 0.7096, 0.5449], ["O", 0.3618, 0.665, 0.7297], ["O", 0.8286, 0.6628, 0.6138], ["O", 0.0143, 0.5187, 0.8166], ["Ti", 0.1337, 0.0002, 0.7165], ["Si", 0.45, 0.9648, 0.5137], ["O", 0.5507, 0.823, 0.7251], ["O", 0.2025, 0.152, 0.7104], ["O", 0.9618, 0.9472, 0.4538], ["Si", 0.6, 0.1342, 0.7794], ["O", 0.9847, 0.5067, 0.4562], ["O", 0.7162, 0.0647, 0.9703], ["Ti", 0.6657, 0.1169, 0.6764], ["O", 0.1163, 0.6213, 0.4123], ["Ti", 0.5165, 0.6574, 0.7098], ["Ti", 0.0545, 0.9577, 0.6141], ["O", 0.0322, 0.5588, 0.591], ["O", 0.7092, 0.2015, 0.8063], ["O", 0.2206, 0.5044, 0.4913], ["Ti", 0.5107, 0.8453, 0.8161], ["O", 0.2342, 0.7426, 0.4572], ["Si", 0.9954, 0.4175, 0.8519], ["Ti", 0.5039, 0.4007, 0.6517], ["O", 0.7856, 0.8551, 0.744], ["O", 0.6918, 0.711, 0.6819], ["O", 0.2736, 0.3435, 0.7632], ["O", 0.0702, 0.9512, 0.5356], ["O", 0.4883, 0.2342, 0.7781], ["O", 0.828, 0.8213, 0.5309], ["Ti", 0.9917, 0.5206, 0.9487], ["Ti", 0.8815, 0.9917, 0.8808], ["Si", 0.9762, 0.6648, 0.6206], ["Ti", 0.9256, 0.3442, 0.4893], ["Si", 0.9675, 0.4492, 0.5665], ["O", 0.681, 0.4145, 0.9545], ["O", 0.7106, 0.954, 0.6749], ["O", 0.0087, 0.4915, 0.8944], ["O", 0.6217, 0.6222, 0.4248], ["Si", 0.6883, 0.8444, 0.7069], ["O", 0.3518, 0.3552, 0.5311], ["Ti", 0.7776, 0.3596, 0.6507], ["Ti", 0.5258, 0.1708, 0.5893], ["O", 0.3304, 0.2503, 0.8354], ["Si", 0.2229, 0.2783, 0.8681], ["O", 0.013, 0.9952, 0.7542], ["O", 0.8708, 0.4446, 0.6854], ["O", 0.1079, 0.4181, 0.6971], ["O", 0.675, 0.4683, 0.6222], ["O", 0.4685, 0.4732, 0.4585], ["Ti", 0.8488, 0.1917, 0.5794], ["Ti", 0.6695, 0.6378, 0.6299], ["Si", 0.0347, 0.6273, 0.7843], ["O", 0.2077, 0.0025, 0.5949], ["O", 0.8368, 0.5591, 0.956], ["O", 0.6574, 0.6373, 0.5224], ["O", 0.3692, 0.3571, 0.6814], ["O", 0.0945, 0.3079, 0.8458], ["O", 0.3052, 0.9347, 0.5209], ["Ti", 0.9636, 0.8737, 0.5038], ["O", 0.2899, 0.8877, 0.8911], ["Ti", 0.5714, 0.5414, 0.7957], ["O", 0.0577, 0.2796, 0.4699], ["O", 0.8771, 0.8747, 0.9854], ["O", 0.6511, 0.2685, 0.8807], ["Ti", 0.2006, 0.2997, 0.5071], ["O", 0.6754, 0.4421, 0.823], ["Si", 0.9968, 0.5165, 0.6981], ["O", 0.2481, 0.9736, 0.9624], ["O", 0.8094, 0.7198, 0.458], ["Ti", 0.3848, 0.4932, 0.5061], ["Ti", 0.9045, 0.8973, 0.78], ["Si", 0.3895, 0.782, 0.9034], ["O", 0.5059, 0.5775, 0.6594], ["O", 0.4305, 0.4597, 0.8083], ["O", 0.4969, 0.8126, 0.8705], ["O", 0.3618, 0.8142, 0.7951], ["O", 0.2869, 0.2673, 0.4585], ["O", 0.4256, 0.6228, 0.539], ["Ti", 0.187, 0.9978, 0.9121], ["Ti", 0.5687, 0.3627, 0.9227], ["O", 0.0163, 0.6303, 0.6667], ["O", 0.8957, 0.3557, 0.599], ["O", 0.5868, 0.5388, 0.741], ["O", 0.471, 0.3242, 0.6043], ["O", 0.2326, 0.5186, 0.9579], ["O", 0.8678, 0.3423, 0.849], ["Si", 0.2039, 0.0128, 0.5455], ["O", 0.8021, 0.1909, 0.6502], ["O", 0.7163, 0.9678, 0.8955], ["O", 0.226, 0.8675, 0.7314], ["O", 0.0404, 0.6784, 0.9683], ["O", 0.5816, 0.7221, 0.5928], ["O", 0.8735, 0.4988, 0.5304], ["O", 0.1388, 0.0977, 0.4258], ["O", 0.8039, 0.3123, 0.4513], ["O", 0.0304, 0.7948, 0.6069], ["O", 0.5282, 0.8435, 0.5251], ["Si", 0.3155, 0.5174, 0.9157], ["O", 0.5938, 0.7043, 0.8052], ["O", 0.6187, 0.6326, 0.9813], ["O", 0.0292, 0.9466, 0.9021], ["O", 0.6361, 0.1357, 0.4319], ["O", 0.4788, 0.0766, 0.5448], ["O", 0.3152, 0.653, 0.8956], ["O", 0.9643, 0.7523, 0.7977], ["O", 0.4738, 0.9922, 0.4656], ["Si", 0.2795, 0.7547, 0.7584], ["O", 0.2118, 0.1582, 0.8966], ["Ti", 0.8153, 0.6643, 0.5108], ["Ti", 0.2353, 0.3162, 0.7108], ["Si", 0.3822, 0.3227, 0.796], ["O", 0.9776, 0.5771, 0.7421], ["O", 0.1767, 0.6661, 0.7786], ["O", 0.8784, 0.2231, 0.5276], ["Si", 0.7281, 0.3118, 0.8385], ["O", 0.4472, 0.781, 0.9499], ["O", 0.8701, 0.982, 0.8264], ["O", 0.8555, 0.1422, 0.9031], ["O", 0.9334, 0.056, 0.5949], ["O", 0.5399, 0.1015, 0.6394], ["O", 0.4603, 0.4868, 0.9209], ["O", 0.2003, 0.1537, 0.5319], ["O", 0.5273, 0.225, 0.9535], ["Ti", 0.121, 0.6233, 0.473], ["O", 0.0668, 0.3752, 0.54], ["Ti", 0.6986, 0.114, 0.9187], ["O", 0.0601, 0.9719, 0.6686], ["O", 0.3764, 0.3655, 0.9922], ["O", 0.6286, 0.3144, 0.6778]]}, "definitions": "The barrier for holes is the channel's valence edge less the insulator's, and that for electrons is the insulator's conduction edge less the channel's. By our own rule, the glass's valence edge passes over one filled level for every 20 anions, which in oxides usually puts it 0.2 to 0.7 eV under the highest, and with nitrogen can put it further. Its conduction edge passes over up to as many empty levels that are spread over fewer than ten atoms.", "run_times": ["r²SCAN and HSE06 on the channel's crystal in our DFT code (8 atoms): 26 s on 16 vCPUs (Intel Xeon).", "melt, quench and vibrations of the glass with PET-MAD, 6 runs (105 atoms): 3,016 to 3,149 s each on 4 vCPUs (AMD EPYC).", "r²SCAN relaxation of the glass in our DFT code, 6 runs (105 atoms): 225 to 812 s each on 16 vCPUs (AMD EPYC, Intel Xeon).", "levels of the glass in our DFT code, once with HSE06 and twice with dielectric-dependent PBE0, 6 runs (105 atoms): 251 to 456 s each on 16 vCPUs (AMD EPYC, Intel Xeon).", "melt and quench of the insulator on the channel with PET-MAD, 10 runs (224 atoms): 830 to 1,392 s each on 16 vCPUs (AMD EPYC, Intel Xeon).", "r²SCAN relaxation of the stack in our DFT code, 10 runs (224 atoms): 126 to 405 s each on 16 vCPUs (Intel Xeon)."]}